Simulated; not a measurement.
{"formula": "Ba2CaOsN4", "space_group": "Pmmn", "property": "band gap", "method": {"name": "HSE06, without phonons or spin–orbit coupling, but for the values that name the coupling", "program": "dft", "known_error": "In our tests on 13 compounds of Ru, Rh or Os without moments, to which it gave under 2.3 eV, HSE06's gap was always wider than the measured one, by 0.35 eV on average."}, "notes": ["The change that spin–orbit coupling makes to the gap is from HSE06 made self-consistent with it.", "Coordinates of k are in the reciprocal axes of the conventional cell."], "structure": {"origin_choice": 2, "cell": {"a": 6.028, "b": 7.776, "c": 6.492}, "sites": [["Ba", "4e", 0.25, 0.0117, 0.2234], ["Ca", "2a", 0.25, 0.25, 0.7676], ["Os", "2b", 0.25, 0.75, 0.7853], ["N", "4e", 0.25, 0.5501, 0.6501], ["N", "4f", 0.5297, 0.25, 0.9976]], "relaxed_in": "r²SCAN", "starting_structure": "a calculated one from the Alexandria database"}, "values": {"band_gap_eV": 1.04, "gap_type": "indirect", "valence_top_at": "zone-boundary point k = (0.5, 0.5, 0.5)", "conduction_bottom_at": "Γ", "least_direct_gap_eV": 1.1, "least_direct_gap_at": "zone-boundary point k = (0.5, 0.5, 0.5)", "band_gap_with_spin_orbit_eV": 1.11, "least_direct_gap_with_spin_orbit_eV": 1.18}, "ground_state": {"method": "r²SCAN", "program": "dft", "energy_above_hull_meV_per_atom": 49, "band_gap_eV": 0.33, "band_gap_with_spin_orbit_eV": 0.37, "magnetic_order": "none"}, "run_times": {"this_property": ["HSE06 single point with band energies, 2 runs (16 atoms): 20 s (3×3×3 k-mesh, bands at 3 k-points) and 44 s (54 k-points, bands at 9 k-points) on 16 vCPUs (Intel Xeon).", "HSE06+SOC single point with band energies (16 atoms, 3×3×3 k-mesh, bands at 3 k-points): 2.3 min on 32 vCPUs (Intel Xeon).", "Together these used 91 vCPU-minutes."]}}